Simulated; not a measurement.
{"property": "binding energies and charge levels of a defect pair", "host": "anatase TiO₂", "formula": "TiO2", "space_group": "I4_1/amd", "defect": "Mg on a site of Ti next to Mg on a site of Ti", "symbol": "Mg_Ti–Mg_Ti", "method": "The defects' values and the gaps are calculated by DFT, and not measured. The main ones are the hybrid HSE06's, with r²SCAN's beside them where those were obtained. The program is the DFT code (and for some runs version 0.2.0), a plane-wave PAW code, at 420 eV, with one mean-value k-point in each supercell. In every functional the cell is held at r²SCAN's lattice, and the host's sites and the distances between them are r²SCAN's. At each charge r²SCAN relaxed many starts in the small cell (sites, bonds made or broken, spins and random moves), and the best of those in the main cell. HSE06 then relaxed the best few at the charges that might be stable, with further starts where a carrier might settle on one atom. Charged cells have Kumagai and Oba's correction (Phys. Rev. B 89, 195205), by our own code, with the static permittivity. Band edges are the perfect crystal's in the same functional, a hybrid's from a coarse mesh plus r²SCAN's change to a fine one, and they aren't shifted to the measured gap. As a check of the size, r²SCAN's lowest structures were relaxed again in the large cell. There is no spin–orbit coupling, dispersion term or vibrational energy. Each run's spin is collinear and fixed. Open shells with no net spin were tried only on dangling bonds in a covalent crystal, or where some moments had turned over by themselves. Holes on separate anions were mostly tried only with parallel spins, so their net spin is undecided.", "known_error": "Against 60 measured levels of pairs, most of them in Si and none a deep one in an oxide, this method's HSE06 missed by 0.09 eV on average and by at most 0.42, so close levels or spins may be in the wrong order, and 14 of the 60 came out metastable or at or beyond a band's edge. Against 18 measured binding energies HSE06 missed by 0.21 eV on average and by at most 0.74, nearly always binding too strongly. Other functionals' values weren't checked against measurements. Levels in wide-gap oxides and nitrides are probably less sure, since they move with the share of exact exchange. The large cell moved about 95% of r²SCAN's levels and bindings by 0.09 eV or less, though it tends to move a layered host's further. Searching 61 defects again, with three times the random moves, found a lower state in HSE06 for 5 of them, by 0.2 to 0.5 eV, and at 7 of 183 stable charges.", "definitions": "The two parts are nearest neighbours of their kinds of site, and an interstitial lies beside its partner or on an atom beside it. A binding energy is the separate parts' energy less the pair's, so it's positive where they attract. At a fixed charge the parts share it in the cheapest way that their counted states allow, which may leave a hole (h⁺) or an electron (e⁻) to the crystal. At a given Fermi level each has its own stable charge, and electrons come and go at that level. A neutral defect is the lowest of its neutral state and its charged ones with their carriers given to the crystal, at the band's edge or self-trapped. Each charge has the lowest sites, shape and spin that were found for it, so a level may join states on unlike sites. Levels are thermodynamic. Stable charges, structures and unlabelled values are HSE06's. A level at or just beyond an edge is of a localised state, and may lie inside the real gap, above all where HSE06's is too narrow. Another functional's values are for the same charges, from its own valence band, and may lie outside its own gap. They're left out where no such state was obtained in it, or its lowest isn't counted. A state isn't counted if a carrier has over 30% of its weight spread on the far half of the atoms, so shallow, hydrogen-like levels are missing, and such a donor or acceptor shows as charged across the gap. Nor is one in which the host breaks down at an extreme charge, by joining its anions with more holes than the parts bring or by further atoms leaving their sites, though most that have a milder charge's shape do count, as do most pairs with v_O at +2. Such states weren't searched in full. A state's energy is its cell's less the perfect cell's, with its electrons exchanged at the valence band's top and no reservoir for its atoms. Its nearest atoms are in Å from its middle. An atom's moment is the spin in its share of the cell, which can be a neighbour's dangling bond's. A small v is a vacancy.", "notes_with_values_in_HSE06_unless_they_name_another_method": ["Some of these results are doubtful; see the notes after them."], "band_gap_eV": {"HSE06": 3.65, "r2SCAN": 2.53}, "binding_energies": {"at_fixed_charge": [{"reaction": "Mg_Ti(0) + Mg_Ti(0) → Mg_Ti–Mg_Ti(0)", "binding_eV": {"HSE06": 0.93, "r2SCAN": 1.15, "r2SCAN_in_the_large_cell": 1.15}}, {"reaction": "Mg_Ti(-1) + Mg_Ti(0) → Mg_Ti–Mg_Ti(-1)", "doubt": "Undecided, since in HSE06 it would move by -0.6 eV with the rearranged states that aren't counted.", "binding_eV": {"HSE06": 1.28, "r2SCAN": 1.17, "r2SCAN_in_the_large_cell": 1.15}}, {"reaction": "Mg_Ti(-2) + Mg_Ti(-2) → Mg_Ti–Mg_Ti(-4)", "binding_eV": {"HSE06": -0.39, "r2SCAN": -0.43, "r2SCAN_in_the_large_cell": -0.48}}], "by_fermi_level_in_HSE06": [{"fermi_level": "the host's own trapped hole's", "reaction": "Mg_Ti(+2) + Mg_Ti(+2) + 4 e⁻ → Mg_Ti–Mg_Ti(0)", "doubt": "Undecided, since in HSE06 it would move by -2.0 eV with the rearranged states that aren't counted.", "binding_eV": {"HSE06": 0.26}}, {"fermi_level": "mid-gap", "reaction": "Mg_Ti(-2) + Mg_Ti(-2) → Mg_Ti–Mg_Ti(-4)", "binding_eV": {"HSE06": -0.39}}, {"fermi_level": "the conduction band's bottom", "reaction": "Mg_Ti(-2) + Mg_Ti(-2) → Mg_Ti–Mg_Ti(-4)", "binding_eV": {"HSE06": -0.39}}], "between_neutral_defects_in_HSE06": {"binding_eV": {"HSE06": 0.93}, "with_their_carriers_in_the_crystal": []}}, "stable_charges_in_HSE06": [0, -1, -4], "charge_transition_levels": [{"transition": "(0/-1)", "above_valence_band_eV": {"HSE06": 0.95, "r2SCAN": 0.27, "r2SCAN_in_the_large_cell": 0.28}, "below_conduction_band_in_HSE06_eV": 2.7}, {"transition": "(-1/-4)", "above_valence_band_eV": {"HSE06": 1.61, "r2SCAN": 0.78, "r2SCAN_in_the_large_cell": 0.8}, "below_conduction_band_in_HSE06_eV": 2.04}], "levels_of_metastable_charges_between": [{"transition": "(-1/-2)", "above_valence_band_eV": {"HSE06": 1.88, "r2SCAN": 1.08}, "below_conduction_band_in_HSE06_eV": 1.77}, {"transition": "(-2/-3)", "above_valence_band_eV": {"HSE06": 1.75, "r2SCAN": 0.78}, "below_conduction_band_in_HSE06_eV": 1.89}, {"transition": "(-3/-4)", "above_valence_band_eV": {"HSE06": 1.19, "r2SCAN": 0.49}, "below_conduction_band_in_HSE06_eV": 2.45}], "parts_alone": {"Mg_Ti": {"stable_charges_in_HSE06": [2, 1, 0, -2], "charge_transition_levels": [{"transition": "(+2/+1)", "above_valence_band_eV": {"HSE06": 0.56, "r2SCAN": -0.06}, "below_conduction_band_in_HSE06_eV": 3.09}, {"transition": "(+1/0)", "above_valence_band_eV": {"HSE06": 0.79, "r2SCAN": 0.1, "r2SCAN_in_the_large_cell": 0.11}, "below_conduction_band_in_HSE06_eV": 2.86}, {"transition": "(0/-2)", "above_valence_band_eV": {"HSE06": 1.11, "r2SCAN": 0.26, "r2SCAN_in_the_large_cell": 0.27}, "below_conduction_band_in_HSE06_eV": 2.54}], "levels_of_metastable_charges_between": [{"transition": "(0/-1)", "above_valence_band_eV": {"HSE06": 1.3, "r2SCAN": 0.29, "r2SCAN_in_the_large_cell": 0.29}, "below_conduction_band_in_HSE06_eV": 2.35}, {"transition": "(-1/-2)", "above_valence_band_eV": {"HSE06": 0.93, "r2SCAN": 0.23, "r2SCAN_in_the_large_cell": 0.24}, "below_conduction_band_in_HSE06_eV": 2.72}]}}, "states": [{"method": "HSE06", "charge": 0, "stable_for_fermi_levels_eV": [0.0, 0.95], "net_spin_μB": 2, "structure": "One Mg lies 0.45 Å from a 6-fold site of Ti, with 5 O at 1.90 to 1.98 Å. One Mg lies 0.45 Å from a 6-fold site of Ti, with 6 O at 1.92 to 2.19 Å. One O lies 0.97 Å from a 3-fold site of O, with 1 O at 1.30 Å and 2 Mg at 1.97 to 1.99 Å. A 3-fold site of O is empty, 2.34 Å from the Mg, 2.31 Å from the Mg and 1.49 Å from the O. Its largest moments, in μB, are 0.88 on O, 0.54 on O and 0.45 on O.", "energy_eV": {"HSE06": 1161.436}, "of_which_Kumagai_Oba_correction_eV": 0, "nearest_atoms": ["O 0.00 0.38 -0.32", "Mg 0.00 1.47 1.33", "Mg 0.00 -1.09 -1.65", "O 0.00 1.09 -1.41", "O 0.01 3.16 0.46", "O -0.01 -2.77 -0.73", "O 0.00 1.17 3.27", "O 1.93 1.12 1.56", "O -1.93 1.14 1.57", "O -1.97 -0.84 -1.91", "O 1.98 -0.85 -1.91", "O 0.00 -0.84 -3.67", "Ti 0.01 -2.99 1.11"], "next_state_found": {"method": "HSE06", "higher_by_eV": {"HSE06": 0.06}, "net_spin_μB": 0, "structure": "One O lies between the sites, with 2 O at 1.42 to 1.43 Å and 1 Mg at 2.46 Å. One Mg lies on a 6-fold site of Ti, with 5 O at 1.93 to 2.05 Å. One Mg lies 0.38 Å from a 6-fold site of Ti, with 6 O at 1.91 to 2.46 Å. A 3-fold site of O is empty, 2.86 Å from the O, 2.15 Å from the Mg and 2.21 Å from the Mg. Of the host's other atoms, these have drawn apart: O–Ti from 1.93 to 2.52 Å."}}, {"method": "HSE06", "charge": -1, "stable_for_fermi_levels_eV": [0.95, 1.61], "net_spin_μB": 1, "structure": "One Mg lies 0.48 Å from a 6-fold site of Ti, with 5 O at 1.89 to 1.98 Å. One Mg lies 0.41 Å from a 6-fold site of Ti, with 6 O at 1.91 to 2.21 Å. One O lies 0.99 Å from a 3-fold site of O, with 1 O at 1.30 Å and 2 Mg at 1.96 to 1.99 Å. A 3-fold site of O is empty, 2.37 Å from the Mg, 2.27 Å from the Mg and 1.47 Å from the O. Its largest moments, in μB, are 0.52 on O and 0.45 on O.", "energy_eV": {"HSE06": 1162.383}, "of_which_Kumagai_Oba_correction_eV": 0.12, "nearest_atoms": ["O 0.01 0.38 -0.30", "Mg 0.00 1.49 1.33", "Mg 0.00 -1.09 -1.64", "O 0.00 1.10 -1.38", "O 0.01 3.16 0.44", "O -0.01 -2.78 -0.74", "O 0.00 1.15 3.26", "O -1.94 1.14 1.55", "O 1.93 1.12 1.55", "O -1.95 -0.86 -1.90", "O 1.95 -0.87 -1.90", "O 0.00 -0.87 -3.61", "Ti 0.00 -3.01 1.10"], "next_state_found": {"method": "HSE06", "higher_by_eV": {"HSE06": 0.02}, "net_spin_μB": 1, "structure": "One Mg lies on a 6-fold site of Ti, with 5 O at 1.92 to 2.05 Å. One Mg lies 0.50 Å from a 6-fold site of Ti, with 5 O at 1.89 to 2.00 Å. One O lies between the sites, with 1 O at 1.30 Å, 1 Mg at 2.00 Å and 1 Ti at 2.03 Å. A 3-fold site of O is empty, 2.17 Å from the Mg, 2.39 Å from the Mg and 1.44 Å from the O. Its largest moments, in μB, are 0.55 on O and 0.42 on O."}}, {"method": "HSE06", "charge": -2, "stable_for_fermi_levels_eV": null, "net_spin_μB": 0, "structure": "One Mg lies on a 6-fold site of Ti, with 5 O at 1.93 to 2.06 Å. One Mg lies 0.39 Å from a 6-fold site of Ti, with 5 O at 1.90 to 1.98 Å. One O lies between the sites, with 1 O at 1.44 Å, 1 Ti at 1.86 Å and 1 Mg at 1.92 Å. A 3-fold site of O is empty, 2.12 Å from the Mg, 2.27 Å from the Mg and 1.22 Å from the O.", "energy_eV": {"HSE06": 1164.26}, "of_which_Kumagai_Oba_correction_eV": 0.313}, {"method": "HSE06", "charge": -3, "stable_for_fermi_levels_eV": null, "net_spin_μB": 1, "structure": "One Mg lies on a 6-fold site of Ti, with 6 O at 2.00 to 2.15 Å. One Mg lies on a 6-fold site of Ti, with 6 O at 1.98 to 2.11 Å. Those two atoms are 3.09 Å apart. Its largest moments, in μB, are 0.91 on O.", "energy_eV": {"HSE06": 1166.013}, "of_which_Kumagai_Oba_correction_eV": 0.55}, {"method": "HSE06", "charge": -4, "stable_for_fermi_levels_eV": [1.61, 3.65], "net_spin_μB": 0, "structure": "One Mg lies on a 6-fold site of Ti, with 6 O at 1.99 to 2.13 Å. One Mg lies on a 6-fold site of Ti, with 6 O at 1.99 to 2.13 Å. Those two atoms are 3.01 Å apart.", "energy_eV": {"HSE06": 1167.206}, "of_which_Kumagai_Oba_correction_eV": 0.836, "nearest_atoms": ["Mg 0.00 0.94 1.17", "Mg 0.00 -0.94 -1.17", "O 0.00 -1.02 0.88", "O 0.00 1.02 -0.88", "O -1.96 0.96 1.67", "O 1.97 -0.96 -1.67", "O -1.96 -0.96 -1.67", "O 1.96 0.96 1.67", "O 0.00 -2.93 -0.77", "O 0.00 2.93 0.77", "O 0.00 0.96 3.31", "O 0.00 -0.96 -3.31"]}], "search": {"charges_tried": [-6, -5, -4, -3, -2, -1, 0, 1], "r2SCAN_relaxations_in_the_small_cell": 316, "r2SCAN_relaxations_in_the_main_cell": 34, "HSE06_relaxations": 36}, "host_crystal": {"lattice": "relaxed in r²SCAN", "primitive_cell_Å": ["-3.7778 0.0000 0.0000", "0.0000 -3.7778 0.0000", "1.8889 1.8889 4.7916"], "atoms_Å": ["Ti 0.0000 -0.9445 1.1979", "Ti -1.8889 -0.9445 3.5937", "O 0.0000 -2.8334 0.7885", "O -1.8889 0.9445 4.0031", "O 0.0000 -0.9445 3.1843", "O -1.8889 -0.9445 1.6073"], "static_permittivity_in_r2SCAN_xx_yy_zz": [57.0, 57.0, 27.0], "supercells": {"small": {"atoms": 72, "nearest_image_Å": 9.6}, "main": {"atoms": 162, "nearest_image_Å": 12.8, "matrix": [[2, -1, 2], [1, -2, -2], [4, 1, 1]], "k_point": [0.23, -0.23, -0.208]}, "large": {"atoms": 324, "nearest_image_Å": 16.5}}}, "notes_on_the_results": {"notes_with_values_in_HSE06_unless_they_name_another_method": ["Mg_Ti–Mg_Ti(0) has another spin within 0.1 eV, so its spin is undecided.", "Mg_Ti–Mg_Ti(0) has more of the host's atoms off their sites than at -4, so its further carriers may be held by the rearranged host as much as by the defect.", "Mg_Ti–Mg_Ti(-1) has more of the host's atoms off their sites than at -4, so its further carriers may be held by the rearranged host as much as by the defect.", "Mg_Ti–Mg_Ti(+1) has a state in which atoms of the host have joined or left their sites to take the further holes, which isn't counted. It would lie under the less positive charges for a Fermi level below 1.20 eV.", "Mg_Ti(+2) has more bonds between the host's anions than at -2, so its further holes may be held by the rearranged host as much as by the defect.", "Mg_Ti(+1) has more bonds between the host's anions than at -2, so its further holes may be held by the rearranged host as much as by the defect.", "Mg_Ti(+1) has a state in which atoms of the host have joined or left their sites to take the further holes, which isn't counted. It would lie under the less positive charges for a Fermi level below 1.26 eV. The state that is given lies 0.76 eV above it.", "Mg_Ti(+2) has a state in which atoms of the host have joined or left their sites to take the further holes, which isn't counted. It would lie under the less positive charges for a Fermi level below 1.14 eV. The state that is given lies 1.00 eV above it.", "Mg_Ti(+3) has a state in which atoms of the host have joined or left their sites to take the further holes, which isn't counted. It would lie under the less positive charges for a Fermi level below 1.11 eV.", "Mg_Ti(+4) has a state in which atoms of the host have joined or left their sites to take the further holes, which isn't counted. It would lie under the less positive charges for a Fermi level below 0.94 eV.", "In HSE06 the host traps a hole by itself, 0.51 eV from the band's edge, so a further one that a defect holds no more than 0.05 eV deeper isn't counted."]}, "run_times": ["search of many r²SCAN relaxations, four at a time, in the small cell, 10 runs (72 atoms): 343 to 2,057 s each on 16 vCPUs (AMD EPYC).", "r²SCAN relaxation, in the main cell, 35 runs: 55 to 456 s each on 8 vCPUs (AMD EPYC).", "HSE06 band edges, in the primitive cell (6 atoms): 9 s on 32 vCPUs (AMD EPYC).", "r²SCAN band edges, in the primitive cell, 2 runs (6 atoms): 6 to 23 s each on 32 vCPUs (AMD EPYC).", "HSE06 relaxation, in the main cell, 37 runs: 6 to 31 s each on one H100.", "r²SCAN relaxation, in the large cell, 4 runs: 5 to 14 s each on one H100."]}